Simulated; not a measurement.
{"formula": "CoRhF6", "space_group": "C2", "property": "band gap and magnetic moments under pressure", "method": {"name": "r²SCAN+U (U = 2.3 eV on Co), from cells of slightly less and more volume with the shape and atoms relaxed, at 0 K", "program": "dft", "known_error": "In our tests of r²SCAN on nine mostly stiff crystals without moments, the gap's dE/d ln V was on average 1.0 eV from the measured one and its dE/dP 7 meV per GPa, though a soft crystal's error per GPa can be many times that, and those tests say nothing of a magnet's slopes."}, "notes": ["The remaining notes are on the crystal's structure and ground state.", "The crystal's structure is within 0.1 Å of space group P312.", "r²SCAN+U can choose the wrong magnetic order, or give one to a crystal that really has none.", "With a U, an order of the d orbitals can distort a crystal far more than it really does."], "caution": "The crystal's structure or ground state is in some doubt; see the notes after the results.", "values": {"gap_slope_with_pressure_meV_per_GPa": -29.2, "gap_slope_with_log_volume_eV": 1.99, "least_direct_gap_slope_with_log_volume_eV": 1.27, "log_moment_slope_with_log_volume": 0.01, "hydrostatic_bulk_modulus_GPa": 68.3}, "structure": {"cell": {"a": 4.835, "b": 8.394, "c": 4.635, "beta": 90.15}, "sites": [["Co", "2a", 0, 0, 0], ["Rh", "2b", 0, 0.6669, 0.5], ["F", "4c", 0.1551, 0.829, 0.2585], ["F", "4c", 0.1587, 0.508, 0.2545], ["F", "4c", 0.1741, 0.167, 0.2508]], "relaxed_in": "r²SCAN+U (U = 2.3 eV on Co)", "starting_structure": "a calculated one from the Alexandria database"}, "ground_state": {"method": "r²SCAN+U", "program": "dft", "energy_above_hull_meV_per_atom": 10, "band_gap_eV": 0.12, "magnetic_order": "ferromagnetic"}, "notes_on_the_results": {"notes": ["With 1% less and more volume (steps of 0.01 in ln V), and the shape and atoms relaxed, in the same magnetic order, the pressure changes by +0.70 and −0.66 GPa, which is a bulk modulus of 68.3 GPa. Each 1% of volume changes a by 0.45%, b by 0.37% and c by 0.18%, and the angles too.", "The r²SCAN+U gap changes by −19 meV when squeezed and by +20 meV when stretched, so dE/d ln V is 1.99 eV and dE/dP is −29.2 meV per GPa.", "The least direct gap changes by −12 meV when squeezed and by +13 meV when stretched, so its dE/d ln V is 1.27 eV and its dE/dP is −18.6 meV per GPa.", "The integral of the spin density's size, which is 0.51 μB per atom, changes by −0.01% when squeezed and by +0.01% when stretched, so d ln m/d ln V is 0.01. The net moment doesn't change.", "The remaining notes are on the crystal's structure and ground state.", "The crystal's relaxation began in space group P312 with 8 atoms in the primitive cell, and didn't keep that symmetry.", "Another structure of this formula, one built by analogy with a form of NiRhF₆, in space group P-1, lies 8 meV per atom below the crystal.", "The crystal has moments on Rh, which has no U, and in our tests on such compounds so narrow a gap in r²SCAN+U was typically a seventh of HSE06's.", "The ground state leaves out spin–orbit coupling, which is strong on Rh, and can change or remove the moments, and with them the order and any gap."]}, "run_times": {"this_property": ["r²SCAN+U relaxation in a fixed cell, 7 runs (16 atoms, 192 k-points, spin-polarised): from 29 s (2 steps) to 3.9 min (6 steps) on 16 vCPUs, summing to 15 min.", "r²SCAN+U single point, 3 runs (8 atoms, 448 k-points, spin-polarised): 17 to 31 s each on 16 vCPUs (Intel Xeon), summing to 71 s.", "r²SCAN+U single point with band energies, 3 runs (8 atoms, 448 k-points, bands at 335 k-points, spin-polarised): 18 to 55 s each on 16 vCPUs, summing to 2.0 min.", "Together these used 4.9 vCPU-hours."]}}